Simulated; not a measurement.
{"material": "amorphous Hf₅₂Zr₂₄Ta₁₅Al₉ oxide", "family": "amorphous high-κ oxides", "design": {"base": "Hf", "second": "Al", "second_percent": 9, "third": "Zr", "third_percent": 24, "fourth": "Ta", "fourth_percent": 15, "nitrogen": 0}, "nominal_atomic_percent": {"Al": 2.97, "Hf": 17.16, "O": 67.0, "Ta": 4.95, "Zr": 7.92}, "method": "One cell of this glass, which learned potentials quenched from the melt and DFT then relaxed. One cell's values scatter about the glass's. Springs kept the hot anions from pairing. So fast a quench leaves more disorder than a real glass has, and the composition may really crystallise or unmix. VASP then calculated the cells in r²SCAN+rVV10 at one k-point, without spin. A cell counts as relaxed if no force is over 0.15 eV/Å. A learned potential proposes how the ions follow a strain or a field, and directions in which it slides are pinned. That can leave one cell's modulus a fifth too high. The moduli are Voigt's averages, an upper bound. Neighbours are counted within 1.32 times the cation's usual distance to its three nearest anions, and their means are over the cations. The mean bond length averages each kind of bond's median. The formation energy is from the elements' crystals and molecules, whose runs had their own cutoff and k-meshes, with no correction. The electrons' responses are plain r²SCAN's. The spectrum is of independent electrons on a finer mesh, with the empty bands raised by HSE06's shift. Tauc's line is fitted where α is 30,000 to 200,000 per cm, and no gap is given where it ends well below the cells' lowest transitions. The index is at 633 nm, from ε∞ in a finite field, with that spectrum's dispersion.", "check_against_measurements": {"summary": "Against measurements on dense films and bulk glasses of oxides and oxynitrides, this method's mean error, and its root-mean-square error in a change, were: density 1% low and 5% (45 cases); Young's modulus 18% low and 21% (29 cases); index 1% high and 3% (34 cases); dielectric constant κ 3% low and 37% (76 cases); Tauc gap 13% low and 23% (31 cases, and 1 with no value). Over amorphous materials of all sorts, they were 1% high and 2% for 50 bond lengths, and 1% high and 13% for 53 coordination numbers. No formation energy or thermal conductivity was compared.", "properties": {"density": {"bar": "met", "least_change_taken_as_resolved": "12%"}, "Young's modulus": {"bar": "missed, with an error in a change of 21% (23% among films), against a bar of 11% and 64% for predicting no change", "least_change_taken_as_resolved": "26%"}, "refractive index": {"bar": "missed, with an error in a change of 4.1% among films, against a bar of 3.5% and 19% for predicting no change", "least_change_taken_as_resolved": "7%"}, "dielectric constant κ": {"bar": "missed, with an error in a change of 37% (45% among films), against a bar of 15% and 90% for predicting no change", "least_change_taken_as_resolved": "57%"}, "Tauc gap": {"bar": "missed, with an error in a change of 23%, against a bar of 9% and 39% for predicting no change", "least_change_taken_as_resolved": "26%"}, "mean bond length": {"bar": "missed, with an error in a change of 2.7% among films, against a bar of 2% and 22% for predicting no change", "least_change_taken_as_resolved": "4%"}, "mean coordination number": {"bar": "missed, with an error in a change of 13% (15% among films), against a bar of 10% and 69% for predicting no change", "least_change_taken_as_resolved": "17%"}}}, "atoms_in_the_cell": {"Al": 3, "Hf": 17, "O": 67, "Ta": 5, "Zr": 8}, "density_g_per_cm3": 7.655, "youngs_modulus_gpa": 155.407, "mean_coordination": 6.091, "mean_bond_length_angstrom": 2.075, "formation_energy_ev_per_atom": -3.543, "static_dielectric_constant": 18.422, "refractive_index": 2.081, "tauc_gap_ev": 5.033, "bulk_modulus_gpa": 133.893, "shear_modulus_gpa": 59.472, "electronic_dielectric_constant": 4.195, "hse06_gap_between_levels_at_gamma_ev": 4.923, "failures": [], "structure_from_the_learned_potential": {"cubic_cell_side_angstrom": 10.835, "positions_angstrom": {"Al": [[9.872, 3.402, 9.594], [9.67, 8.119, 4.131], [10.472, 9.468, 1.552]], "Hf": [[5.969, 1.02, 8.909], [0.382, 6.545, 9.837], [0.285, 1.021, 0.034], [4.394, 8.697, 6.968], [7.174, 9.636, 2.467], [4.996, 3.603, 3.641], [3.402, 6.389, 9.837], [2.341, 0.839, 7.535], [5.792, 8.822, 9.875], [3.996, 3.465, 7.066], [5.028, 7.162, 1.915], [2.026, 8.695, 4.185], [8.207, 6.025, 0.049], [8.943, 9.417, 9.853], [2.537, 9.565, 10.17], [4.137, 0.783, 1.219], [5.466, 4.156, 0.05]], "O": [[3.95, 1.825, 8.582], [5.889, 2.881, 7.568], [0.425, 9.58, 10.805], [7.579, 7.734, 9.824], [6.399, 5.967, 0.844], [6.121, 8.719, 1.08], [0.374, 8.444, 2.759], [8.554, 7.511, 5.459], [8.571, 4.591, 1.588], [7.205, 10.389, 9.903], [0.707, 1.928, 3.974], [9.704, 5.116, 9.76], [10.047, 7.952, 8.956], [1.933, 0.712, 9.65], [5.087, 9.993, 5.505], [9.015, 1.045, 5.572], [3.569, 1.958, 3.001], [3.609, 7.854, 3.223], [5.709, 1.968, 4.519], [1.986, 2.984, 7.678], [0.433, 0.757, 7.051], [2.785, 7.917, 5.841], [1.786, 5.066, 9.526], [9.88, 0.358, 9.364], [0.584, 2.755, 9.775], [8.969, 9.649, 3.635], [9.648, 6.502, 3.306], [0.449, 4.48, 2.478], [10.359, 4.352, 5.086], [7.807, 1.533, 8.073], [10.631, 0.338, 1.935], [1.574, 2.36, 1.144], [3.972, 2.685, 0.36], [7.537, 4.663, 4.22], [0.122, 8.53, 5.35], [1.956, 7.754, 9.294], [3.528, 1.655, 5.989], [2.505, 4.981, 6.31], [4.209, 4.476, 9.083], [2.595, 10.483, 1.187], [3.961, 8.098, 0.12], [9.66, 3.296, 7.803], [7.843, 0.769, 2.406], [4.738, 7.464, 8.615], [6.696, 7.889, 3.411], [2.932, 9.815, 7.983], [1.687, 6.6, 0.761], [8.788, 9.281, 1.058], [3.004, 4.281, 3.598], [0.059, 6.128, 7.459], [8.969, 9.679, 7.462], [4.875, 4.443, 5.528], [7.206, 4.514, 9.698], [6.048, 3.445, 1.93], [7.43, 5.495, 6.776], [9.141, 2.699, 3.079], [2.656, 10.531, 4.332], [6.409, 2.107, 10.614], [4.061, 5.52, 0.724], [10.04, 6.854, 0.734], [1.596, 6.518, 3.844], [4.588, 10.614, 10.327], [5.13, 7.095, 5.872], [5.185, 5.758, 3.484], [5.263, 10.745, 2.723], [9.311, 2.333, 0.06], [5.631, 9.929, 8.063]], "Ta": [[9.384, 0.682, 7.389], [1.764, 2.937, 2.896], [0.607, 6.387, 2.237], [4.426, 0.543, 4.502], [9.226, 4.554, 3.498]], "Zr": [[7.572, 3.885, 7.767], [2.543, 3.087, 9.805], [7.815, 2.481, 1.355], [9.902, 7.841, 6.916], [6.765, 6.429, 4.995], [9.621, 0.865, 3.695], [3.496, 6.095, 4.851], [0.585, 4.367, 6.763]]}}, "structure_relaxed_by_dft": {"cubic_cell_side_angstrom": 10.809, "positions_angstrom": {"Al": [[9.825, 3.384, 9.582], [9.654, 8.09, 4.113], [10.438, 9.444, 1.549]], "Hf": [[5.94, 1.015, 8.89], [0.382, 6.533, 9.788], [0.285, 1.02, 0.038], [4.393, 8.673, 6.944], [7.156, 9.603, 2.464], [4.992, 3.596, 3.642], [3.391, 6.371, 9.816], [2.335, 0.832, 7.488], [5.783, 8.796, 9.846], [3.988, 3.465, 7.057], [5.012, 7.148, 1.912], [2.018, 8.687, 4.181], [8.193, 6.009, 0.051], [8.923, 9.398, 9.829], [2.535, 9.553, 10.131], [4.138, 0.799, 1.211], [5.453, 4.152, 0.046]], "O": [[3.935, 1.823, 8.56], [5.871, 2.871, 7.552], [0.415, 9.561, 10.776], [7.568, 7.717, 9.794], [6.378, 5.954, 0.827], [6.102, 8.706, 1.069], [0.374, 8.422, 2.75], [8.526, 7.49, 5.426], [8.554, 4.578, 1.577], [7.182, 10.37, 9.886], [0.706, 1.924, 3.984], [9.681, 5.099, 9.732], [10.022, 7.944, 8.928], [1.914, 0.717, 9.597], [5.115, 9.959, 5.486], [8.961, 1.061, 5.558], [3.571, 1.946, 3.0], [3.603, 7.86, 3.204], [5.725, 1.961, 4.509], [1.974, 2.958, 7.658], [0.43, 0.736, 7.006], [2.777, 7.908, 5.832], [1.783, 5.052, 9.468], [9.861, 0.359, 9.329], [0.571, 2.767, 9.771], [8.954, 9.617, 3.624], [9.629, 6.482, 3.285], [0.448, 4.468, 2.477], [10.324, 4.355, 5.089], [7.781, 1.539, 8.07], [10.598, 0.339, 1.93], [1.578, 2.346, 1.139], [3.955, 2.691, 0.37], [7.507, 4.634, 4.202], [0.127, 8.499, 5.334], [1.953, 7.741, 9.262], [3.546, 1.665, 5.976], [2.507, 4.975, 6.316], [4.214, 4.471, 9.07], [2.578, 10.482, 1.172], [3.947, 8.085, 0.113], [9.643, 3.262, 7.789], [7.813, 0.763, 2.421], [4.727, 7.443, 8.591], [6.672, 7.853, 3.389], [2.931, 9.789, 7.959], [1.701, 6.562, 0.736], [8.756, 9.255, 1.058], [2.988, 4.262, 3.619], [0.059, 6.113, 7.457], [8.919, 9.656, 7.435], [4.879, 4.437, 5.521], [7.209, 4.472, 9.687], [6.03, 3.445, 1.926], [7.427, 5.499, 6.771], [9.128, 2.691, 3.065], [2.646, 10.522, 4.375], [6.365, 2.086, 10.605], [4.044, 5.506, 0.733], [10.025, 6.85, 0.719], [1.61, 6.512, 3.829], [4.571, 10.594, 10.297], [5.117, 7.075, 5.861], [5.157, 5.74, 3.473], [5.245, 10.713, 2.716], [9.277, 2.306, 0.065], [5.62, 9.906, 8.041]], "Ta": [[9.356, 0.685, 7.371], [1.763, 2.928, 2.896], [0.616, 6.381, 2.217], [4.438, 0.541, 4.494], [9.21, 4.539, 3.493]], "Zr": [[7.556, 3.864, 7.74], [2.529, 3.068, 9.778], [7.786, 2.47, 1.363], [9.861, 7.818, 6.9], [6.747, 6.402, 4.986], [9.593, 0.857, 3.695], [3.483, 6.082, 4.84], [0.591, 4.351, 6.767]]}}, "run_times": ["melt and quench on the learned potential PET-MAD-S 1.6 (with VASP's single points, to correct its pressure), 6 runs (100 to 103 atoms): 6,001 to 9,213 s each on 4 vCPUs (AMD EPYC).", "r²SCAN+rVV10 relaxation in VASP, 6 runs (100 to 103 atoms): 402 to 983 s each on 16 vCPUs (AMD EPYC, Intel Xeon).", "r²SCAN response to a field in VASP, 4 runs (100 to 103 atoms): 1,976 to 2,183 s each on 16 vCPUs (AMD EPYC).", "r²SCAN+rVV10 force constants in VASP, 4 runs (100 to 103 atoms): 605 to 872 s each on 16 vCPUs (AMD EPYC, Intel Xeon).", "r²SCAN+rVV10 elastic constants in VASP, 5 runs (100 to 103 atoms): 826 to 1,768 s each on 16 vCPUs (AMD EPYC, Intel Xeon).", "HSE06 levels in VASP, 4 runs (100 to 103 atoms): 333 to 378 s each on 16 vCPUs (AMD EPYC).", "r²SCAN optical spectrum in VASP, 4 runs (100 to 103 atoms): 604 to 858 s each on 16 vCPUs (AMD EPYC, Intel Xeon).", "r²SCAN+rVV10 elastic constants in VASP, with no result: 1,316 s on 16 vCPUs (AMD EPYC)."]}